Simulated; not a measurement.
{"formula": "C8H5N4NaO4", "space_group": "P-1", "property": "effective masses", "method": {"name": "r²SCAN+rVV10 without spin–orbit coupling or phonons, as the bare bands' conductivity masses, averaged over each edge's carriers at 300 K", "program": "The DFT code and BoltzTraP2 26.3.1"}, "notes": ["A carrier's mass is the harmonic mean over directions.", "The distance to the next band is the least at one k-point, among the states within 0.1 eV of the edge.", "A density-of-states mass gives the effective density of states at 300 K, and can lie under the conductivity mass where a band isn't parabolic.", "Values are capped at 50 mₑ. A heavier mass is only rough, and the interpolation's noise can make it far too light.", "Coordinates of k are in the reciprocal axes of the conventional cell.", "The remaining notes are on the crystal's structure and ground state.", "The gap in r²SCAN+rVV10 is typically 20 to 30% too narrow, by our tests."], "caution": "Some of these results are doubtful; see the notes after them.", "structure": {"cell": {"a": 3.554, "b": 10.098, "c": 14.516, "alpha": 71.74, "beta": 96.14, "gamma": 88.71}, "sites": [["Na", "1a", 0, 0, 0], ["Na", "1b", 0, 0, 0.5], ["C", "2i", 0.0672, 0.273, 0.2834], ["C", "2i", -0.0442, 0.4638, 0.7737], ["C", "2i", 0.1323, 0.4042, 0.2196], ["C", "2i", 0.1358, 0.6412, 0.1329], ["C", "2i", 0.1075, 0.4224, 0.7021], ["C", "2i", 0.2844, 0.4224, 0.1283], ["C", "2i", 0.1929, 0.2808, 0.7129], ["C", "2i", 0.2019, 0.5213, 0.6161], ["O", "2i", 0.0825, 0.7672, 0.1076], ["O", "2i", 0.394, 0.3337, 0.0935], ["O", "2i", 0.5123, 0.1198, 0.5456], ["O", "2i", 0.5295, 0.0511, 0.0966], ["N", "2i", 0.0029, 0.1646, 0.3346], ["N", "2i", 0.2861, 0.5655, 0.0806], ["N", "2i", 0.2796, 0.1668, 0.7192], ["N", "2i", 0.2878, 0.6025, 0.5468], ["H", "2i", 0.3849, 0.6086, 0.014], ["H", "2i", 0.4871, 0.1398, 0.1078], ["H", "2i", 0.5005, 0.105, 0.6144], ["H", "2i", 0.5463, 0.2192, 0.5182], ["H", "2i", 0.5793, 0.9834, 0.1618]], "relaxed_in": "r²SCAN+rVV10", "starting_structure": "a calculated one from the Materials Cloud three-dimensional crystals database, as copied in the data set Massive Atomic Diversity"}, "values": {"electron_mass_mₑ": 6.7, "electron_masses_by_direction_mₑ": {"at 12° from a": 3.0, "at 18° from c": 8.5, "normal to the ac plane": "over 50"}, "electron_mass_within_layers_mₑ": 5.8, "electron_density_of_states_mass_mₑ": 6.3, "effective_density_of_conduction_states_at_300_K_per_cm3": 3.9e+20, "conduction_bottom_at": "zone-boundary point k = (0, 0.5, 0.5)", "distance_to_the_next_conduction_band_eV": 0.0, "hole_mass_mₑ": 19, "hole_masses_by_direction_mₑ": {"at 16° from a": 8.1, "at 8° from [101]": 40, "normal to the ac plane": "over 50"}, "hole_mass_within_layers_mₑ": 16, "hole_density_of_states_mass_mₑ": 13, "effective_density_of_valence_states_at_300_K_per_cm3": 1.2e+21, "valence_top_at": "zone-boundary point k = (0, 0.5, 0)", "distance_to_the_next_valence_band_eV": 0.0}, "ground_state": {"method": "r²SCAN+rVV10", "program": "dft", "energy_above_hull_meV_per_atom": 246, "magnetic_order": "none"}, "notes_on_the_results": {"notes": ["Electrons, whose edge lies at the zone-boundary point k = (0, 0.5, 0.5): 3.03 mₑ at 12° from a, 8.52 at 18° from c and 260 normal to the ac plane, with a harmonic mean of 6.65. Within the layers the mass runs from 3.11 mₑ at 3° from a to 48.6 at 23° from the normal to the ac plane, with a harmonic mean of 5.85. Their density-of-states mass, with all bands and valleys, is 6.26 mₑ. At the edge's own wavevector, the next band lies 0.07 eV higher. Among the states within 0.1 eV of the edge, that vertical distance falls to zero.", "Holes, whose edge lies at the zone-boundary point k = (0, 0.5, 0): 8.07 mₑ at 16° from a, 39.7 at 8° from [101] and 140 normal to the ac plane, with a harmonic mean of 19.2. Within the layers the mass runs from 8.49 mₑ at 6° from a to 100 at 23° from the normal to the ac plane, with a harmonic mean of 15.7, or 14.5 with the heavier counted as 50. Their density-of-states mass, with all bands and valleys, is 12.9 mₑ. At the edge's own wavevector, the next band lies 0.04 eV lower. Among the states within 0.1 eV of the edge, that vertical distance falls to zero.", "The remaining notes are on the crystal's structure and ground state.", "The crystal's relaxation moved far from the starting structure."], "on_the_method": {"known_error": "We have no test on bands as narrow as its electrons' and holes', whose masses depend strongly on the functional, and whose real carriers often hop as small polarons."}}, "run_times": {"this_property": ["r²SCAN+rVV10 single point with band energies, 4 runs (44 atoms, 24 k-points): from 19 s (bands at 62 k-points) to 47 s (bands at 320 k-points) on 16 vCPUs (AMD EPYC), summing to 2.1 min.", "BoltzTraP2, band interpolation and Boltzmann transport (44 atoms, 4 bands, 214 irreducible k-points): 3 s on 4 vCPUs (AMD EPYC).", "Together these used 34 vCPU-minutes."]}}